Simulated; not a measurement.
{"formula": "NbIrGe", "space_group": "F-43m", "property": "Seebeck coefficient against doping and temperature", "of": {"carriers": "electrons"}, "method": {"name": "Boltzmann equation at a constant relaxation time, on r²SCAN's bands with spin–orbit coupling", "program": "The DFT code and BoltzTraP2 26.3.1", "known_error": "In our tests on 18 doped crystals with gaps under 1 eV in r²SCAN, it missed 76 measured coefficients by 24 μV/K in the median, and nine in ten by under 100."}, "notes": ["BoltzTraP2 interpolated the bands from 150 k-points that symmetry leaves distinct, and misses further points near the edges by about 1 meV.", "In an intermetallic compound of a transition metal, HSE06 can make the gap far too wide.", "Each mass is that of one parabolic band with as many electrons and the same conductivity or Seebeck coefficient. Those are of the electrons alone, and count the undoped crystal's own among them.", "While one sign of carrier conducts, the coefficient depends on how the relaxation time changes with energy, and not on its length. The second set of values has scattering in proportion to the density of states, which in doped crystals missed measurements by more, nearly always falling short, and sometimes had the wrong sign.", "Doping only moves the Fermi level in the static crystal's bands, which is crude at 10²¹ per cm³. Phonon drag and polarons are left out, and whether the crystal can be so doped or so heated isn't calculated.", "The remaining notes are on the crystal's structure and ground state.", "In an intermetallic compound, boride, carbide or silicide of a transition metal, the gap in r²SCAN can be too wide as well as too narrow."], "caution": "Some of these results are doubtful; see the notes after them.", "structure": {"cell": {"a": 5.987}, "sites": [["Nb", "4a", 0, 0, 0], ["Ir", "4c", 0.25, 0.25, 0.25], ["Ge", "4b", 0.5, 0.5, 0.5]], "relaxed_in": "r²SCAN", "starting_structure": "a calculated one from the Alexandria database"}, "values": {"net_doping_per_cm3": [1e+18, 1e+19, 1e+20, 1e+21], "seebeck_coefficient_microvolt_per_K": {"300 K": [-426, -234, -83, -26], "600 K": [-520, -325, -148, -57], "900 K": [-356, -378, -200, -90]}, "seebeck_coefficient_with_scattering_by_density_of_states_microvolt_per_K": {"300 K": [-372, -184, -48, -1], "600 K": [-462, -267, -96, 1], "900 K": [-453, -317, -135, -6]}, "conductivity_over_relaxation_time_1e18_per_ohm_m_s": {"300 K": [0.1, 1.0, 9.2, 62], "600 K": [0.094, 0.93, 8.7, 61], "900 K": [0.17, 0.86, 8.0, 59]}, "undoped_seebeck_coefficient_microvolt_per_K": {"600 K": -344, "900 K": -213}, "undoped_seebeck_coefficient_with_scattering_by_density_of_states_microvolt_per_K": {"600 K": -690, "900 K": -469}, "undoped_conductivity_over_relaxation_time_1e18_per_ohm_m_s": {"600 K": 0.0048, "900 K": 0.13}, "undoped_carriers_of_each_sign_per_cm3": {"600 K": 3.8e+16, "900 K": 1.1e+18}, "fermi_level_above_the_conduction_band_bottom_eV": {"300 K": [-0.06, 0.0, 0.12, 0.45], "600 K": [-0.18, -0.06, 0.1, 0.44], "900 K": [-0.29, -0.15, 0.06, 0.41]}, "conductivity_mass_in_electron_masses": {"300 K": [0.28, 0.28, 0.31, 0.45], "600 K": [0.3, 0.3, 0.33, 0.46], "900 K": [0.33, 0.33, 0.35, 0.48]}, "seebeck_mass_in_electron_masses": {"300 K": [0.59, 0.6, 0.62, 0.86], "600 K": [0.62, 0.62, 0.64, 0.96], "900 K": [0.66, 0.66, 0.69, 1.1]}, "highest_power_factor_over_relaxation_time_1e10_W_per_m_K2_s": {"300 K": 6.9, "600 K": 20, "900 K": 47}, "doping_at_that_power_factor_per_cm3": {"300 K": 4e+19, "600 K": 1e+21, "900 K": 1e+21}, "seebeck_coefficient_at_that_power_factor_microvolt_per_K": {"300 K": -136, "600 K": -57, "900 K": -90}, "with_a_coefficient_of_at_least_100_microvolt_per_K": {"highest_power_factor_over_relaxation_time_1e10_W_per_m_K2_s": {"600 K": 19, "900 K": 41}, "doping_at_that_power_factor_per_cm3": {"600 K": 1e+20, "900 K": 6e+20}, "seebeck_coefficient_at_that_power_factor_microvolt_per_K": {"600 K": -136, "900 K": -100}}, "gap_of_these_bands_eV": 0.82}, "ground_state": {"method": "r²SCAN", "program": "dft", "energy_above_hull_meV_per_atom": 0, "magnetic_order": "none"}, "notes_on_the_results": {"notes": ["The undoped crystal's own electrons and holes change the coefficient by 10 μV/K or more up to 10¹⁸ per cm³ at 900 K, and the second set's often at heavier doping and lower temperature too. Those values hang on the gap, and on giving electrons and holes the same relaxation time. HSE06 gives these bands a gap of 1.27 eV.", "The bands have a gap of 0.82 eV, against a gap of 0.85 eV without spin–orbit coupling.", "Within 0.3 eV of their bottom, the conduction bands have minima at X (3 valleys). Valleys with a barrier of under 15 meV between them count as one.", "The undoped values hang on the gap, and the coefficient above all on the assumption that electrons and holes have the same relaxation time. At 600 K they hold only for a perfect crystal, since a real one's defects can outnumber so few carriers. At 300 K the gap is too wide for the sums to give them.", "The highest power factor is sought among the dopings of 10¹⁷ to 10²¹ per cm³ that give the coefficient the carriers' own sign, and leave the Fermi level within 0.5 eV of the gap. At 600 and 900 K it is still rising at one of those limits. At 600 and 900 K its coefficient is under 100 μV/K in size, so the carriers' own conduction of heat would leave a poor thermoelectric."]}, "run_times": {"this_property": ["r²SCAN+SOC single point with band energies, 3 runs (3 atoms, 7×7×7 k-mesh): from 17 s (bands at 45 k-points) to 28 s (bands at 110 k-points) on 4 vCPUs (Intel Xeon), summing to 65 s.", "BoltzTraP2, band interpolation and Boltzmann transport (3 atoms, 10 bands, 150 irreducible k-points): 12 s on 4 vCPUs (AMD EPYC).", "BoltzTraP2, band interpolation and search for valleys (3 atoms, 10 bands, 150 irreducible k-points): 7 s on 4 vCPUs (AMD EPYC).", "Together these used 5.6 vCPU-minutes."]}}